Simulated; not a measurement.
{"formula": "Na2LaYTe4", "space_group": "P2/m", "property": "band gap", "method": {"name": "HSE06, without phonons or spin–orbit coupling, but for the values that name the coupling", "program": "dft", "known_error": "In our tests on 150 semiconductors to which it gave 1 to 4 eV, HSE06 missed the measured gap by 0.3 eV on average, and was up to about 1 eV too narrow in ionic ones."}, "notes": ["The change that spin–orbit coupling makes to the gap is from HSE06 made self-consistent with it.", "In our tests on 16 gaps under 4 eV, HSE06 with the coupling was 0.2 eV narrower than measured on average, and it can be 1 eV narrower in an ionic crystal.", "Coordinates of k are in the reciprocal axes of the conventional cell."], "values": {"band_gap_eV": 1.92, "gap_type": "direct", "valence_top_at": "Γ", "conduction_bottom_at": "Γ", "least_direct_gap_eV": 1.92, "band_gap_with_spin_orbit_eV": 1.62, "gap_type_with_spin_orbit": "indirect, but nearly direct", "least_direct_gap_with_spin_orbit_eV": 1.63}, "structure": {"cell": {"a": 7.813, "b": 4.506, "c": 7.863, "beta": 109.3}, "sites": [["Na", "1a", 0, 0, 0], ["Na", "1e", 0.5, 0.5, 0], ["La", "1f", 0, 0.5, 0.5], ["Y", "1g", 0.5, 0, 0.5], ["Te", "2m", 0.258, 0, 0.7433], ["Te", "2n", 0.2638, 0.5, 0.2621]], "relaxed_in": "r²SCAN+rVV10", "starting_structure": "a calculated one from the Alexandria database"}, "ground_state": {"method": "r²SCAN+rVV10", "program": "dft", "energy_above_hull_meV_per_atom": 7, "band_gap_eV": 1.62, "band_gap_with_spin_orbit_eV": 1.36, "magnetic_order": "none"}, "notes_on_the_results": {"notes": ["The conduction bands are as low at the zone-boundary point k = (0.5, 0.5, −0.5), to within 0.01 eV."]}, "run_times": {"this_property": ["HSE06 single point with band energies, 2 runs (8 atoms): 15 s (18 k-points, bands at 1 k-point) and 17 s (45 k-points, bands at 6 k-points) on 16 vCPUs (Intel Xeon).", "HSE06+SOC single point with band energies (8 atoms, 18 k-points, bands at 1 k-point): 31 s on 16 vCPUs (AMD EPYC).", "Together these used 17 vCPU-minutes."]}}